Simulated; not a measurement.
{"formula": "La3FeAg", "space_group": "C2/m", "property": "electric field gradients and quadrupole couplings", "method": {"name": "r²SCAN", "program": "dft", "known_error": "In our tests on 74 crystals, none a known magnet or with a U, 83 quadrupole couplings lay typically 10% from the measured ones, but small ones can be far off, and in four salts with nearly degenerate d orbitals Fe's Mössbauer splittings were mostly 1.6 to 3 times too large."}, "notes": ["The gradients are for atoms at rest. Vzz is the tensor's principal value of largest size. A coupling is the size of eQVzz/h, for the isotope's tabulated quadrupole moment Q (Stone, IAEA, INDC(NDS)-0833, 2021). A site's number counts its element's sites in the structure's order.", "The gradients are those of the magnetic state, whose order, uneven filling of the orbitals or slight distortion can give a site a gradient or an asymmetry that the structure's symmetry forbids. Where it makes a site's atoms differ, the largest is given. An NQR line leaves out the hyperfine field of that order, which would split it.", "The remaining notes are on the crystal's structure and ground state.", "r²SCAN puts the magnetic metals Cr, Fe and Co too low in energy beside many of their compounds, so one that has been made can seem unstable, most of all where that element is among its competing phases.", "r²SCAN can give a metal moments that are too large, or that the real one lacks, and can choose the wrong order."], "caution": "Some of these results are doubtful; see the notes after them.", "structure": {"cell": {"a": 16.741, "b": 4.055, "c": 8.723, "beta": 95.82}, "sites": [["La", "4i", 0.0596, 0, 0.3063], ["La", "4i", 0.2374, 0, 0.6909], ["La", "4i", 0.3982, 0, 0.0532], ["Fe", "4i", 0.2229, 0, 0.0469], ["Ag", "4i", 0.4137, 0, 0.4239]], "relaxed_in": "r²SCAN", "starting_structure": "a calculated one from the Alexandria database"}, "values": {"sites": {"La1": {"Vzz_1e21_V_per_m2": 5.02, "asymmetry": 0.65, "Vzz_axis": "at 48° to its shortest bond (to Ag)", "isotope": "139La", "quadrupole_coupling_size_MHz": 25.0, "highest_NQR_line_MHz": 5.12}, "La2": {"Vzz_1e21_V_per_m2": -2.55, "asymmetry": 0.57, "Vzz_axis": "at 47° to its shortest bond (to Fe)", "isotope": "139La", "quadrupole_coupling_size_MHz": 12.7, "highest_NQR_line_MHz": 2.63}, "La3": {"Vzz_1e21_V_per_m2": 3.46, "asymmetry": 0.4, "Vzz_axis": "towards a neighbouring Fe", "isotope": "139La", "quadrupole_coupling_size_MHz": 17.3, "highest_NQR_line_MHz": 3.64}, "Fe": {"Vzz_1e21_V_per_m2": 6.18, "asymmetry": 0.35}, "Ag": {"Vzz_1e21_V_per_m2": -9.22, "asymmetry": 0.01}}}, "ground_state": {"method": "r²SCAN", "program": "dft", "energy_above_hull_meV_per_atom": 93, "magnetic_order": "ferromagnetic"}, "notes_on_the_results": {"notes": ["At Fe and Ag, a coarser mesh of k-points may change the gradient by up to a quarter, or by 0.04 × 10²¹ V/m² where it is small."]}, "run_times": {"this_property": ["r²SCAN single point with electric field gradients, 2 runs (10 atoms, spin-polarised): 2.4 min (648 k-points) and 5.2 min (1,470 k-points) on 16 vCPUs (AMD EPYC)."]}}